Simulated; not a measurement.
{"property": "migration barrier of a dopant or an impurity", "host": "SiC", "host_structure": "4H", "guest": "He", "defect": "interstitial He", "charge": 0, "unpaired_electrons": 0, "choice_of_charge": "Only this charge was tried. It needn't be the stable one at a given Fermi level.", "definition": "The highest point of the lowest path that was found on which the guest can travel without end in at least one direction, counted from the defect's lowest form (a form is a relaxed local minimum), at a fixed charge and spin. As for diffusion in equilibrium, the path needn't pass through that form, though a guest that starts there has to get out of it first. The guest may take a host atom's site while that atom stays beside it (within 3.3 Å for the lowest form, unless the path has a lower one, and about 4.7 Å on the way, or 0.3 Å more in the larger cell). It leaves out the energy to form the defect, and any trapping at others.", "method": "Plane-wave PAW DFT in our DFT code, on the host's r²SCAN lattice, with the supercell fixed and all atoms free. Forms were relaxed from many starts and joined by climbing-image elastic bands, in r²SCAN at 420 eV, in 96 sites with one mean-value k-point. The search then went on from its low forms and hops in 400 sites with one mean-value k-point. In all it took 71 relaxations and 46 bands in r²SCAN. r²SCAN's barrier is from single points on the deciding structures, at 520 eV with 2×2×2 k-points. HSE06's adds to each of those the change from r²SCAN to HSE06 in the 96-site cell, where both relaxed the forms and the bands. HSE06 had no search of its own. The barrier has no spin polarisation. Single points at 420 eV, with the searches' k-points, then tested the lowest form and the highest saddle against r²SCAN's triplet and, if that lay under 2.5 eV above, against a start with opposite spins. Warnings about magnetism can come from those. There is no zero-point, thermal, spin–orbit or added dispersion term.", "known_errors": "Against measured barriers of interstitials, r²SCAN missed 13 in covalent semiconductors, mostly silicon, by 0.11 eV on average (at worst 0.75 too low); 5 of H, Li and He in TiO₂, SnO₂ and In₂O₃ by 0.42 eV on average (at worst 1.15 too low); and 10 loosely measured ones, most in nitrides, by 0.43 eV on average (at worst 1.15 too low). HSE06 did about as well. None was of a halogen or in HfO₂, ZrO₂ or Al₂O₃, and a measured barrier can include trapping or be along a harder direction. The search can miss a lower form or path. A second one, with other random starts and twice the effort, moved 3 of 97 barriers by over 0.1 eV. VASP, on the same structures, came within 0.02 eV of 18 r²SCAN barriers of closed-shell defects in hosts with a gap, on average, and 0.11 at worst.", "migration_barrier_eV": {"r2SCAN": 2.15, "HSE06": 2.14}, "r2SCAN_barrier_is_for_travel": "within the (0 0 1) plane", "directions": {"about": "These are r²SCAN's as relaxed, and those by extent count from form A. Directions and planes are in the conventional cell, and stand for their equivalents, which together may span more dimensions than one path does. All but the lowest had a lighter search, and so are upper bounds.", "r2SCAN_barriers_by_extent_of_travel_eV": {"within the (0 0 1) plane": 2.14, "in all three dimensions": 2.29}}, "path": {"about": "Structures and energies here are r²SCAN's as relaxed, before the final single points, and energies count from form A. A letter stands for all of a form's copies by symmetry, and a hop may be taken either way. Up to five of the lowest forms are listed, with those on the path. Other atoms than those named may lie well off their sites.", "forms": {"A": {"r2SCAN_energy_eV": 0.0, "is": "He between the sites. Nearest to the guest are 3 Si at 2.01 Å, 3 C at 2.10 Å, 3 C at 2.31 Å and at least 3 Si at 2.46 Å."}, "B": {"r2SCAN_energy_eV": 0.59, "is": "He between the sites. Nearest to the guest are 4 Si at 1.94 to 1.95 Å and 6 C at 2.19 to 2.20 Å."}, "C": {"r2SCAN_energy_eV": 1.1, "is": "He between the sites. Nearest to the guest are 4 C at 1.93 to 1.94 Å and 6 Si at 2.21 Å."}, "D": {"r2SCAN_energy_eV": 2.23, "is": "He between the sites. Nearest to the guest are 1 Si at 1.58 Å, 1 C at 1.78 Å and 3 C at 2.00 to 2.01 Å."}}, "hops": [{"hop": 1, "between": ["A", "C"], "largest_moves": "He by 2.1 Å", "r2SCAN_energies_along_it_eV": [0.0, 1.03, 2.14, 1.55, 1.1]}, {"hop": 2, "between": ["C", "B"], "largest_moves": "He by 1.9 Å", "r2SCAN_energies_along_it_eV": [1.1, 1.58, 2.14, 1.32, 0.59], "is_the_highest": true}], "a_sequence_of_hops_that_repeats": [1, 2, 2, 1], "at_the_highest_saddle": "Nearest to the guest are 3 C at 1.88 Å and 3 Si at 1.91 Å."}, "r2SCAN_as_relaxed_by_sites_in_the_supercell_eV": {"96": 2.15, "400": 2.14, "96, for the larger cell's form and saddle": 2.15}, "structures": {"about": "The cells are the host's r²SCAN ones. The atoms are those within 4.5 Å of the guest, in Å from it, as r²SCAN relaxed them. The saddle needn't lie beside the lowest form.", "space_group": "P6_3mc (186)", "conventional_cell_ang": [[3.078, 0.0, 0.0], [-1.539, 2.665, 0.0], [0.0, 0.0, 10.077]], "supercell_ang": [[15.388, 0.0, 0.0], [-7.694, 13.326, 0.0], [0.0, 0.0, 20.153]], "lowest_form": ["He 0.00 0.00 0.00", "Si 1.58 0.91 -0.85", "Si -1.58 0.91 -0.85", "Si 0.00 -1.82 -0.85", "C 1.56 0.90 1.06", "C 0.00 -1.81 1.06", "C -1.56 0.90 1.06", "C 0.00 1.78 -1.47", "C 1.55 -0.89 -1.47", "C -1.55 -0.89 -1.47", "Si 0.00 1.79 1.69", "Si 1.55 -0.90 1.69", "Si -1.55 -0.90 1.69", "Si 0.00 3.56 -0.84", "Si 3.08 -1.78 -0.84", "Si -3.08 -1.78 -0.84", "C -3.08 -1.78 1.06", "C 3.08 -1.78 1.06", "C 0.00 3.56 1.06", "Si 1.54 -0.89 -3.36", "Si 0.00 1.78 -3.36", "Si -1.54 -0.89 -3.36", "C 3.10 1.79 -1.48", "C -3.10 1.79 -1.48", "C 0.00 -3.58 -1.48", "Si 3.09 1.78 1.69", "Si -3.09 1.78 1.69", "Si 0.00 -3.57 1.69", "C 0.00 0.00 -3.98", "C 0.00 1.78 3.57", "C 1.54 -0.89 3.57", "C -1.54 -0.89 3.57", "Si 0.00 0.00 4.20"], "highest_saddle": ["He 0.00 0.00 0.00", "C 1.62 0.13 0.94", "C -1.62 0.13 0.94", "C 0.00 -0.80 -1.71", "Si 0.00 1.02 1.61", "Si -1.61 0.09 -1.03", "Si 1.61 0.09 -1.03", "C 0.00 -2.51 0.89", "Si 1.56 -1.64 1.54", "Si -1.56 -1.64 1.54", "Si 0.00 -2.55 -1.02", "C 0.00 2.77 0.91", "C -1.55 1.88 -1.61", "C 1.55 1.88 -1.61", "Si 0.00 2.76 -0.98", "C -3.12 -0.79 -1.63", "C 3.12 -0.79 -1.63", "C 0.00 1.01 3.47", "Si 3.12 1.01 1.56", "Si -3.12 1.01 1.56", "Si 0.00 -0.80 -3.56", "C 3.09 -2.55 0.90", "C -3.09 -2.55 0.90", "C -1.54 -3.44 -1.62", "C 1.54 -3.44 -1.62", "C 1.54 -1.66 3.43", "C -1.54 -1.66 3.43", "Si -3.09 -2.56 -0.99", "Si 3.09 -2.56 -0.99", "C 3.09 2.78 0.91", "C -3.09 2.78 0.91", "Si 1.54 3.66 1.54", "Si -1.54 3.66 1.54", "Si -3.08 2.78 -0.98", "Si 3.08 2.78 -0.98", "Si 1.54 1.88 -3.51", "Si -1.54 1.88 -3.51", "Si 1.55 0.12 4.06", "Si -1.55 0.12 4.06", "C 1.55 0.10 -4.15", "C -1.55 0.10 -4.15"]}, "warnings_in_any_run_including_those_set_aside": {"cutoff_below_recommended": "The cutoff of 420 eV is below the recommended 700 eV.", "neb_end_point": "The last end point is at least 1.055 eV higher than another geometry on the same side of the energy maximum, so the barrier from this end point is underestimated.", "lost_moment": "An atom or the cell lost its initial magnetic moment."}, "run_times": ["a first look at one charge, with several r²SCAN relaxations side by side, in our DFT code (97 atoms): 78 s on 16 vCPUs (AMD EPYC).", "a stretch of the search, which is many r²SCAN relaxations and elastic bands, in our DFT code, 3 runs (97 to 401 atoms): 45 to 3,613 s each on 16 vCPUs (AMD EPYC).", "r²SCAN single point, in our DFT code, 2 runs (97 atoms): 15 to 18 s each on 16 vCPUs (AMD EPYC).", "r²SCAN single point, at the higher cutoff and on the finer mesh, in our DFT code, 2 runs (401 atoms): 266 to 304 s each on 16 vCPUs (AMD EPYC).", "relaxations in r²SCAN and then in HSE06, in our DFT code (97 atoms): 69 s on 16 vCPUs (AMD EPYC).", "elastic bands in r²SCAN and then in HSE06, with their ends' relaxations, in our DFT code (97 atoms): 288 s on 16 vCPUs (AMD EPYC).", "HSE06 single point, in our DFT code (97 atoms): 78 s on 16 vCPUs (AMD EPYC).", "r²SCAN single points that test a closed shell against spin-polarised states, in our DFT code, 3 runs (97 to 401 atoms): 38 to 425 s each on 16 vCPUs (AMD EPYC, Intel Xeon)."]}